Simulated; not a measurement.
{"material": "amorphous Ga₀.₆Dy₀.₄O₁.₅ on GaN", "family": "amorphous insulators on GaN and silicon carbide", "design": {"channel": "GaN", "host": "Ga", "guest": "Dy", "share": 0.4, "nitrogen": 0}, "what": "one periodic stack of amorphous Ga₀.₆Dy₀.₄O₁.₅ and GaN(0001), with two interfaces", "formula": "Dy19Ga149H18N120O81", "method": "Quenched from the melt with the learned potential PET-MAD, and partly relaxed in r²SCAN (our DFT code) with the channel's inner planes held. The barriers use this stack's line-up, HSE06 edges for the channel, and dielectric-dependent PBE0 edges for the vibrating glass. The channel is two mirrored halves, whose backs are capped with hydrogen and face each other across a gap.", "check_against_measurements": {"summary": "Barriers for holes were compared with 18 photoemission values from three groups, mostly of simple oxides on GaN. A change of insulator within one group's values was 0.63 eV off, against 1.03 eV for predicting no change, but among the metal oxides alone it was hardly better than predicting no change. Barriers for electrons failed the same check (1.6 eV off, no better than no change), and oxynitrides, the interface's own dipole and the other properties are unchecked.", "properties": {"barrier for holes": {"bar": "missed, with an error in a change of 0.63 eV, where 0.5 was allowed and predicting no change gives 1.03", "least_change_taken_as_resolved": "0.65 eV"}}, "failed": {"barrier for electrons": "an error in a change of 1.63 eV, against a bar of 0.50 and 1.60 for predicting no change"}}, "known_limit": "Against 12 measured cases on GaN and SiC, ten of this method's conduction edges were within about 0.8 eV, as often high as low. MgO's was about 3 eV too low, and that of an oxide of Al and Ti 1.5 eV too high. So a change in the barrier for electrons between insulators was no better than predicting none. Where our DFT code holds a lanthanide's 4f shell in the core, it uses pslibrary's PAW files with an added f projector. That projector was set by agreement with VASP, so a repeat in VASP isn't wholly independent.", "caveats": ["The learned potential treated Dy as Y. DFT has Dy with its 4f shell in the core, so the edges leave out any 4f levels.", "By our own rule, a cell is partly crystallised if its cations' strongest Bragg peak is over half a perfect crystal's. Glassy ones have 0.15 to 0.4 of it, and some lie between.", "The hybrid's gaps of these glasses can miss those of real films by about 2 eV either way. Silica's is 9.9 eV against a measured 8.9 (Afanas'ev and Stesmans, 2000), and MgO's barriers on GaN are 2.3 eV for holes and 0.1 for electrons, against a measured 1.2 and 2.8 (Supardan and colleagues, 2019)."], "against_photoemission": "This very pair wasn't compared. In the check's Ga₂O₃ on GaN, the insulator's conduction edge over the channel's valence edge is 0.38 eV below one group's measured value, and the barrier for holes is within 0.1 eV of one group's measured value. This design may miss by another amount.", "quench_ps": 13.8, "partly_crystallised": false, "strongest_bragg_peak_of_the_cations": 0.219, "barriers_ev": {"electrons": 0.651, "holes": 1.407}, "r2scan_gap_at_one_k_point_ev": 2.368, "largest_force_left_ev_angstrom": 0.056, "structure_from_learned_potential": {"lattice_angstrom": [[9.567, 5.524, 0.0], [-9.567, 5.524, 0.0], [0.0, 0.0, 46.8]], "sites_fractional": [["Ga", 0.0047, 0.5062, 0.5978], ["Ga", 0.1698, 0.837, 0.601], ["Ga", 0.0068, 0.0017, 0.6011], ["Ga", 0.1688, 0.3377, 0.6009], ["Ga", 0.3326, 0.6644, 0.5986], ["Ga", 0.3372, 0.1689, 0.6007], ["Ga", 0.5065, 0.5041, 0.5985], ["Ga", 0.6692, 0.8361, 0.5987], ["Ga", 0.5017, 0.9998, 0.5987], ["Ga", 0.6724, 0.3357, 0.6], ["Ga", 0.8406, 0.671, 0.5988], ["Ga", 0.8354, 0.1702, 0.5994], ["N", 0.1707, 0.6723, 0.5855], ["N", 0.3352, 0.002, 0.5863], ["N", 0.1709, 0.1716, 0.5868], ["N", 0.3362, 0.4998, 0.5858], ["N", 0.5007, 0.832, 0.5855], ["N", 0.5048, 0.3349, 0.5864], ["N", 0.6729, 0.6712, 0.5854], ["N", 0.8384, 0.0029, 0.587], ["N", 0.6681, 0.1672, 0.5855], ["N", 0.8355, 0.5023, 0.5854], ["N", 0.0051, 0.8374, 0.5855], ["N", 0.0038, 0.3374, 0.5857], ["Ga", 0.1674, 0.6682, 0.5439], ["Ga", 0.333, 0.0001, 0.5445], ["Ga", 0.1673, 0.1674, 0.5449], ["Ga", 0.3333, 0.4993, 0.5441], ["Ga", 0.5, 0.833, 0.5439], ["Ga", 0.5005, 0.3329, 0.5445], ["Ga", 0.6678, 0.6674, 0.5439], ["Ga", 0.8346, 0.0006, 0.5446], ["Ga", 0.6669, 0.1668, 0.544], ["Ga", 0.8332, 0.5001, 0.5439], ["Ga", 0.001, 0.8343, 0.5442], ["Ga", 0.001, 0.3337, 0.5441], ["N", 0.0, 0.5, 0.5304], ["N", 0.1667, 0.8333, 0.5304], ["N", 0.0, 0.0, 0.5304], ["N", 0.1667, 0.3333, 0.5304], ["N", 0.3333, 0.6667, 0.5304], ["N", 0.3333, 0.1667, 0.5304], ["N", 0.5, 0.5, 0.5304], ["N", 0.6667, 0.8333, 0.5304], ["N", 0.5, 0.0, 0.5304], ["N", 0.6667, 0.3333, 0.5304], ["N", 0.8333, 0.6667, 0.5304], ["N", 0.8333, 0.1667, 0.5304], ["Ga", 0.0, 0.5, 0.4885], ["Ga", 0.1667, 0.8333, 0.4885], ["Ga", 0.0, 0.0, 0.4885], ["Ga", 0.1667, 0.3333, 0.4885], ["Ga", 0.3333, 0.6667, 0.4885], ["Ga", 0.3333, 0.1667, 0.4885], ["Ga", 0.5, 0.5, 0.4885], ["Ga", 0.6667, 0.8333, 0.4885], ["Ga", 0.5, 0.0, 0.4885], ["Ga", 0.6667, 0.3333, 0.4885], ["Ga", 0.8333, 0.6667, 0.4885], ["Ga", 0.8333, 0.1667, 0.4885], ["N", 0.1667, 0.6667, 0.4749], ["N", 0.3333, 1.0, 0.4749], ["N", 0.1667, 0.1667, 0.4749], ["N", 0.3333, 0.5, 0.4749], ["N", 0.5, 0.8333, 0.4749], ["N", 0.5, 0.3333, 0.4749], ["N", 0.6667, 0.6667, 0.4749], ["N", 0.8333, 1.0, 0.4749], ["N", 0.6667, 0.1667, 0.4749], ["N", 0.8333, 0.5, 0.4749], ["N", 0.0, 0.8333, 0.4749], ["N", 1.0, 0.3333, 0.4749], ["Ga", 0.1667, 0.6667, 0.433], ["Ga", 0.3333, 1.0, 0.433], ["Ga", 0.1667, 0.1667, 0.433], ["Ga", 0.3333, 0.5, 0.433], ["Ga", 0.5, 0.8333, 0.433], ["Ga", 0.5, 0.3333, 0.433], ["Ga", 0.6667, 0.6667, 0.433], ["Ga", 0.8333, 1.0, 0.433], ["Ga", 0.6667, 0.1667, 0.433], ["Ga", 0.8333, 0.5, 0.433], ["Ga", 0.0, 0.8333, 0.433], ["Ga", 1.0, 0.3333, 0.433], ["N", 0.0, 0.5, 0.4194], ["N", 0.1667, 0.8333, 0.4194], ["N", 0.0, 0.0, 0.4194], ["N", 0.1667, 0.3333, 0.4194], ["N", 0.3333, 0.6667, 0.4194], ["N", 0.3333, 0.1667, 0.4194], ["N", 0.5, 0.5, 0.4194], ["N", 0.6667, 0.8333, 0.4194], ["N", 0.5, 0.0, 0.4194], ["N", 0.6667, 0.3333, 0.4194], ["N", 0.8333, 0.6667, 0.4194], ["N", 0.8333, 0.1667, 0.4194], ["Ga", 0.0, 0.5, 0.3775], ["Ga", 0.1667, 0.8333, 0.3775], ["Ga", 0.0, 0.0, 0.3775], ["Ga", 0.1667, 0.3333, 0.3775], ["Ga", 0.3333, 0.6667, 0.3775], ["Ga", 0.3333, 0.1667, 0.3775], ["Ga", 0.5, 0.5, 0.3775], ["Ga", 0.6667, 0.8333, 0.3775], ["Ga", 0.5, 0.0, 0.3775], ["Ga", 0.6667, 0.3333, 0.3775], ["Ga", 0.8333, 0.6667, 0.3775], ["Ga", 0.8333, 0.1667, 0.3775], ["N", 0.1667, 0.6667, 0.3639], ["N", 0.3333, 1.0, 0.3639], ["N", 0.1667, 0.1667, 0.3639], ["N", 0.3333, 0.5, 0.3639], ["N", 0.5, 0.8333, 0.3639], ["N", 0.5, 0.3333, 0.3639], ["N", 0.6667, 0.6667, 0.3639], ["N", 0.8333, 1.0, 0.3639], ["N", 0.6667, 0.1667, 0.3639], ["N", 0.8333, 0.5, 0.3639], ["N", 0.0, 0.8333, 0.3639], ["N", 1.0, 0.3333, 0.3639], ["H", 0.3333, 1.0, 0.3421], ["H", 0.1667, 0.1667, 0.3421], ["H", 0.3333, 0.5, 0.3421], ["H", 0.5, 0.8333, 0.3421], ["H", 0.6667, 0.6667, 0.3421], ["H", 0.6667, 0.1667, 0.3421], ["H", 0.8333, 0.5, 0.3421], ["H", 0.0, 0.8333, 0.3421], ["H", 1.0, 0.3333, 0.3421], ["Ga", 0.0, 0.4942, 0.9937], ["Ga", 0.1659, 0.8319, 0.9999], ["Ga", 0.9974, 0.9937, 0.0014], ["Ga", 0.1617, 0.3261, 0.0008], ["Ga", 0.3328, 0.6683, 0.9992], ["Ga", 0.33, 0.1674, 0.0028], ["Ga", 0.4939, 0.4974, 0.0017], ["Ga", 0.6658, 0.8309, 0.9978], ["Ga", 0.4976, 0.9967, 0.0027], ["Ga", 0.6624, 0.3298, 0.9985], ["Ga", 0.8305, 0.6637, 0.9997], ["Ga", 0.8292, 0.1633, 0.0023], ["N", 0.1618, 0.6623, 0.0117], ["N", 0.3306, 0.9976, 0.0145], ["N", 0.1619, 0.1619, 0.0152], ["N", 0.3272, 0.498, 0.0136], ["N", 0.5011, 0.8313, 0.0136], ["N", 0.5004, 0.3339, 0.0143], ["N", 0.6641, 0.665, 0.0134], ["N", 0.8291, 0.9948, 0.0138], ["N", 0.6628, 0.1658, 0.0144], ["N", 0.8338, 0.4957, 0.0108], ["N", 0.9983, 0.8269, 0.0141], ["N", 0.997, 0.3326, 0.0132], ["Ga", 0.1651, 0.665, 0.0542], ["Ga", 0.3324, 0.9992, 0.056], ["Ga", 0.1657, 0.1662, 0.0562], ["Ga", 0.3322, 0.4998, 0.0554], ["Ga", 0.5005, 0.8323, 0.0554], ["Ga", 0.5012, 0.334, 0.0558], ["Ga", 0.6669, 0.6673, 0.0552], ["Ga", 0.8322, 0.9986, 0.0554], ["Ga", 0.6662, 0.1672, 0.0559], ["Ga", 0.8345, 0.4992, 0.0539], ["Ga", 0.9999, 0.8322, 0.0556], ["Ga", 0.9999, 0.3346, 0.0549], ["N", 0.0, 0.5, 0.0692], ["N", 0.1667, 0.8333, 0.0692], ["N", 0.0, 0.0, 0.0692], ["N", 0.1667, 0.3333, 0.0692], ["N", 0.3333, 0.6667, 0.0692], ["N", 0.3333, 0.1667, 0.0692], ["N", 0.5, 0.5, 0.0692], ["N", 0.6667, 0.8333, 0.0692], ["N", 0.5, 0.0, 0.0692], ["N", 0.6667, 0.3333, 0.0692], ["N", 0.8333, 0.6667, 0.0692], ["N", 0.8333, 0.1667, 0.0692], ["Ga", 0.0, 0.5, 0.111], ["Ga", 0.1667, 0.8333, 0.111], ["Ga", 0.0, 0.0, 0.111], ["Ga", 0.1667, 0.3333, 0.111], ["Ga", 0.3333, 0.6667, 0.111], ["Ga", 0.3333, 0.1667, 0.111], ["Ga", 0.5, 0.5, 0.111], ["Ga", 0.6667, 0.8333, 0.111], ["Ga", 0.5, 0.0, 0.111], ["Ga", 0.6667, 0.3333, 0.111], ["Ga", 0.8333, 0.6667, 0.111], ["Ga", 0.8333, 0.1667, 0.111], ["N", 0.1667, 0.6667, 0.1247], ["N", 0.3333, 1.0, 0.1247], ["N", 0.1667, 0.1667, 0.1247], ["N", 0.3333, 0.5, 0.1247], ["N", 0.5, 0.8333, 0.1247], ["N", 0.5, 0.3333, 0.1247], ["N", 0.6667, 0.6667, 0.1247], ["N", 0.8333, 1.0, 0.1247], ["N", 0.6667, 0.1667, 0.1247], ["N", 0.8333, 0.5, 0.1247], ["N", 0.0, 0.8333, 0.1247], ["N", 1.0, 0.3333, 0.1247], ["Ga", 0.1667, 0.6667, 0.1665], ["Ga", 0.3333, 1.0, 0.1665], ["Ga", 0.1667, 0.1667, 0.1665], ["Ga", 0.3333, 0.5, 0.1665], ["Ga", 0.5, 0.8333, 0.1665], ["Ga", 0.5, 0.3333, 0.1665], ["Ga", 0.6667, 0.6667, 0.1665], ["Ga", 0.8333, 1.0, 0.1665], ["Ga", 0.6667, 0.1667, 0.1665], ["Ga", 0.8333, 0.5, 0.1665], ["Ga", 0.0, 0.8333, 0.1665], ["Ga", 1.0, 0.3333, 0.1665], ["N", 0.0, 0.5, 0.1802], ["N", 0.1667, 0.8333, 0.1802], ["N", 0.0, 0.0, 0.1802], ["N", 0.1667, 0.3333, 0.1802], ["N", 0.3333, 0.6667, 0.1802], ["N", 0.3333, 0.1667, 0.1802], ["N", 0.5, 0.5, 0.1802], ["N", 0.6667, 0.8333, 0.1802], ["N", 0.5, 0.0, 0.1802], ["N", 0.6667, 0.3333, 0.1802], ["N", 0.8333, 0.6667, 0.1802], ["N", 0.8333, 0.1667, 0.1802], ["Ga", 0.0, 0.5, 0.222], ["Ga", 0.1667, 0.8333, 0.222], ["Ga", 0.0, 0.0, 0.222], ["Ga", 0.1667, 0.3333, 0.222], ["Ga", 0.3333, 0.6667, 0.222], ["Ga", 0.3333, 0.1667, 0.222], ["Ga", 0.5, 0.5, 0.222], ["Ga", 0.6667, 0.8333, 0.222], ["Ga", 0.5, 0.0, 0.222], ["Ga", 0.6667, 0.3333, 0.222], ["Ga", 0.8333, 0.6667, 0.222], ["Ga", 0.8333, 0.1667, 0.222], ["N", 0.1667, 0.6667, 0.2357], ["N", 0.3333, 1.0, 0.2357], ["N", 0.1667, 0.1667, 0.2357], ["N", 0.3333, 0.5, 0.2357], ["N", 0.5, 0.8333, 0.2357], ["N", 0.5, 0.3333, 0.2357], ["N", 0.6667, 0.6667, 0.2357], ["N", 0.8333, 1.0, 0.2357], ["N", 0.6667, 0.1667, 0.2357], ["N", 0.8333, 0.5, 0.2357], ["N", 0.0, 0.8333, 0.2357], ["N", 1.0, 0.3333, 0.2357], ["H", 0.3333, 1.0, 0.2575], ["H", 0.1667, 0.1667, 0.2575], ["H", 0.3333, 0.5, 0.2575], ["H", 0.5, 0.8333, 0.2575], ["H", 0.6667, 0.6667, 0.2575], ["H", 0.6667, 0.1667, 0.2575], ["H", 0.8333, 0.5, 0.2575], ["H", 0.0, 0.8333, 0.2575], ["H", 1.0, 0.3333, 0.2575], ["Ga", 0.2686, 0.4474, 0.7294], ["O", 0.6604, 0.2297, 0.7918], ["Dy", 0.2479, 0.4957, 0.9358], ["O", 0.6714, 0.4103, 0.8389], ["O", 0.2952, 0.4818, 0.691], ["Ga", 0.6849, 0.6769, 0.6526], ["O", 0.6842, 0.6709, 0.6908], ["Ga", 0.413, 0.0335, 0.8821], ["O", 0.4432, 0.8958, 0.7466], ["O", 0.4919, 0.9994, 0.9621], ["O", 0.9856, 0.9756, 0.9628], ["Ga", 0.6948, 0.6628, 0.7681], ["O", 0.9641, 0.2754, 0.9077], ["O", 0.6468, 0.5456, 0.9135], ["O", 0.4362, 0.6308, 0.9083], ["Dy", 0.7929, 0.4622, 0.7759], ["O", 0.997, 0.4736, 0.7916], ["O", 0.3304, 0.0288, 0.6898], ["O", 0.5281, 0.5172, 0.6377], ["O", 0.5872, 0.6082, 0.8498], ["O", 0.6385, 0.0586, 0.9129], ["O", 0.3235, 0.5904, 0.7569], ["Ga", 0.1704, 0.9954, 0.6635], ["O", 0.8081, 0.3768, 0.7354], ["Ga", 0.6479, 0.6458, 0.9453], ["O", 0.6457, 0.3041, 0.9584], ["O", 0.7521, 0.1065, 0.7539], ["O", 0.187, 0.1516, 0.6872], ["Ga", 0.3019, 0.1446, 0.7202], ["O", 0.0293, 0.0135, 0.6403], ["Dy", 0.2796, 0.8271, 0.7095], ["Ga", 0.5429, 0.463, 0.8248], ["Ga", 0.6554, 0.1991, 0.7336], ["O", 0.277, 0.0675, 0.8665], ["O", 0.8451, 0.68, 0.6386], ["O", 0.643, 0.1128, 0.7], ["Ga", 0.9297, 0.9636, 0.8648], ["O", 0.618, 0.7682, 0.7581], ["O", 0.3464, 0.1672, 0.6403], ["Ga", 0.9685, 0.453, 0.9152], ["O", 0.2713, 0.7361, 0.7914], ["O", 0.7612, 0.5953, 0.7386], ["O", 0.4157, 0.1238, 0.9156], ["O", 0.0919, 0.1333, 0.8534], ["Dy", 0.9879, 0.1527, 0.6668], ["Ga", 0.0134, 0.3354, 0.8133], ["O", 0.0722, 0.6559, 0.7397], ["O", 0.8191, 0.6742, 0.96], ["O", 0.5027, 0.9806, 0.638], ["O", 0.5364, 0.3515, 0.6914], ["O", 0.156, 0.5426, 0.8972], ["O", 0.4659, 0.8204, 0.6908], ["O", 0.8513, 0.1922, 0.6383], ["O", 0.1291, 0.7137, 0.8467], ["O", 0.3309, 0.8559, 0.898], ["Dy", 0.48, 0.3366, 0.9318], ["O", 0.1419, 0.0044, 0.8059], ["O", 0.1528, 0.305, 0.9619], ["O", 0.9956, 0.6587, 0.9054], ["O", 0.9489, 0.968, 0.7577], ["Ga", 0.9897, 0.0279, 0.7949], ["O", 0.4022, 0.7092, 0.8462], ["O", 0.3441, 0.6853, 0.9602], ["Dy", 0.9895, 0.1745, 0.7408], ["Ga", 0.982, 0.4848, 0.7119], ["Ga", 0.263, 0.1514, 0.8315], ["Ga", 0.6632, 0.1562, 0.9457], ["Ga", 0.458, 0.7754, 0.7721], ["O", 0.2099, 0.9679, 0.7415], ["O", 0.7669, 0.9632, 0.8732], ["Ga", 0.6974, 0.5164, 0.7017], ["O", 0.4792, 0.1795, 0.7424], ["Ga", 0.485, 0.8167, 0.6527], ["O", 0.3624, 0.3462, 0.8373], ["O", 0.6522, 0.8085, 0.957], ["O", 0.5807, 0.9196, 0.8019], ["O", 0.0827, 0.4158, 0.7372], ["O", 0.3388, 0.1729, 0.9639], ["O", 0.0313, 0.0129, 0.9054], ["O", 0.1537, 0.8368, 0.6405], ["O", 0.1741, 0.3557, 0.6412], ["O", 0.0262, 0.4868, 0.9541], ["O", 0.4099, 0.1467, 0.8128], ["Dy", 0.6312, 0.8227, 0.8396], ["O", 0.0272, 0.2089, 0.7891], ["Dy", 0.9824, 0.8094, 0.7351], ["Ga", 0.3435, 0.0223, 0.9489], ["O", 0.2967, 0.3251, 0.9035], ["Dy", 0.9988, 0.8257, 0.9343], ["Dy", 0.6537, 0.9243, 0.7182], ["O", 0.8079, 0.1475, 0.9631], ["Ga", 0.5852, 0.2235, 0.828], ["O", 0.8356, 0.1989, 0.8269], ["Dy", 0.5289, 0.1552, 0.667], ["Dy", 0.3683, 0.0175, 0.7742], ["Ga", 0.8637, 0.3589, 0.6545], ["Dy", 0.0016, 0.793, 0.8234], ["O", 0.0518, 0.8305, 0.6901], ["O", 0.6479, 0.8166, 0.639], ["O", 0.1375, 0.6299, 0.6857], ["O", 0.9805, 0.3542, 0.6833], ["Ga", 0.237, 0.6534, 0.8274], ["O", 0.1645, 0.4618, 0.8342], ["O", 0.6938, 0.3257, 0.6395], ["Ga", 0.1934, 0.152, 0.8876], ["O", 0.488, 0.4971, 0.9619], ["Ga", 0.1829, 0.5159, 0.6633], ["Ga", 0.7242, 0.1019, 0.7935], ["Ga", 0.0024, 0.6833, 0.6622], ["Dy", 0.4953, 0.8286, 0.9275], ["Dy", 0.3677, 0.3578, 0.6661], ["O", 0.1821, 0.8638, 0.9593], ["O", 0.5967, 0.4969, 0.7876], ["Dy", 0.7849, 0.1787, 0.8773], ["O", 0.3285, 0.6584, 0.6386], ["O", 0.8048, 0.3851, 0.8936], ["Ga", 0.1443, 0.5747, 0.7652], ["O", 0.2441, 0.2709, 0.7376], ["O", 0.0101, 0.522, 0.6375], ["O", 0.8642, 0.9111, 0.822], ["O", 0.5672, 0.109, 0.8583], ["O", 0.8756, 0.6977, 0.7859], ["Dy", 0.9775, 0.141, 0.9391], ["Ga", 0.162, 0.7065, 0.8859], ["Dy", 0.3484, 0.5076, 0.8677], ["O", 0.9079, 0.783, 0.8648], ["O", 0.8616, 0.5234, 0.6858], ["O", 0.8724, 0.0424, 0.7047], ["Dy", 0.7752, 0.5585, 0.8786]]}, "structure_after_r2scan": {"lattice_angstrom": [[9.567, 5.524, 0.0], [-9.567, 5.524, 0.0], [0.0, 0.0, 46.8]], "sites_fractional": [["Ga", 0.0042, 0.505, 0.5979], ["Ga", 0.1689, 0.8356, 0.6011], ["Ga", 0.0061, 0.0006, 0.6011], ["Ga", 0.1681, 0.3367, 0.6011], ["Ga", 0.3322, 0.6636, 0.5989], ["Ga", 0.3364, 0.1679, 0.6009], ["Ga", 0.505, 0.5024, 0.5985], ["Ga", 0.6681, 0.8347, 0.5989], ["Ga", 0.5013, 0.999, 0.5989], ["Ga", 0.672, 0.3345, 0.6001], ["Ga", 0.8397, 0.67, 0.599], ["Ga", 0.8351, 0.1686, 0.5992], ["N", 0.1704, 0.6713, 0.5856], ["N", 0.3346, 0.001, 0.5864], ["N", 0.1704, 0.1708, 0.5869], ["N", 0.3355, 0.4992, 0.5859], ["N", 0.5002, 0.8313, 0.5856], ["N", 0.5044, 0.3337, 0.5865], ["N", 0.672, 0.67, 0.5856], ["N", 0.8374, 0.0011, 0.587], ["N", 0.6677, 0.1662, 0.5855], ["N", 0.8353, 0.5015, 0.5855], ["N", 0.0044, 0.8362, 0.5857], ["N", 0.0035, 0.3366, 0.5857], ["Ga", 0.1673, 0.6681, 0.544], ["Ga", 0.333, 0.0, 0.5446], ["Ga", 0.1673, 0.1676, 0.5449], ["Ga", 0.333, 0.4993, 0.5442], ["Ga", 0.4999, 0.833, 0.544], ["Ga", 0.5004, 0.3327, 0.5445], ["Ga", 0.6677, 0.6672, 0.544], ["Ga", 0.8345, 0.0003, 0.5446], ["Ga", 0.6668, 0.1667, 0.5441], ["Ga", 0.8331, 0.5001, 0.544], ["Ga", 0.0009, 0.8341, 0.5443], ["Ga", 0.001, 0.3337, 0.5441], ["N", 0.0, 0.5, 0.5304], ["N", 0.1667, 0.8333, 0.5304], ["N", 0.0, 0.0, 0.5304], ["N", 0.1667, 0.3333, 0.5304], ["N", 0.3333, 0.6667, 0.5304], ["N", 0.3333, 0.1667, 0.5304], ["N", 0.5, 0.5, 0.5304], ["N", 0.6667, 0.8333, 0.5304], ["N", 0.5, 0.0, 0.5304], ["N", 0.6667, 0.3333, 0.5304], ["N", 0.8333, 0.6667, 0.5304], ["N", 0.8333, 0.1667, 0.5304], ["Ga", 0.0, 0.5, 0.4885], ["Ga", 0.1667, 0.8333, 0.4885], ["Ga", 0.0, 0.0, 0.4885], ["Ga", 0.1667, 0.3333, 0.4885], ["Ga", 0.3333, 0.6667, 0.4885], ["Ga", 0.3333, 0.1667, 0.4885], ["Ga", 0.5, 0.5, 0.4885], ["Ga", 0.6667, 0.8333, 0.4885], ["Ga", 0.5, 0.0, 0.4885], ["Ga", 0.6667, 0.3333, 0.4885], ["Ga", 0.8333, 0.6667, 0.4885], ["Ga", 0.8333, 0.1667, 0.4885], ["N", 0.1667, 0.6667, 0.4749], ["N", 0.3333, 1.0, 0.4749], ["N", 0.1667, 0.1667, 0.4749], ["N", 0.3333, 0.5, 0.4749], ["N", 0.5, 0.8333, 0.4749], ["N", 0.5, 0.3333, 0.4749], ["N", 0.6667, 0.6667, 0.4749], ["N", 0.8333, 1.0, 0.4749], ["N", 0.6667, 0.1667, 0.4749], ["N", 0.8333, 0.5, 0.4749], ["N", 0.0, 0.8333, 0.4749], ["N", 1.0, 0.3333, 0.4749], ["Ga", 0.1667, 0.6667, 0.433], ["Ga", 0.3333, 1.0, 0.433], ["Ga", 0.1667, 0.1667, 0.433], ["Ga", 0.3333, 0.5, 0.433], ["Ga", 0.5, 0.8333, 0.433], ["Ga", 0.5, 0.3333, 0.433], ["Ga", 0.6667, 0.6667, 0.433], ["Ga", 0.8333, 1.0, 0.433], ["Ga", 0.6667, 0.1667, 0.433], ["Ga", 0.8333, 0.5, 0.433], ["Ga", 0.0, 0.8333, 0.433], ["Ga", 1.0, 0.3333, 0.433], ["N", 0.0, 0.5, 0.4194], ["N", 0.1667, 0.8333, 0.4194], ["N", 0.0, 0.0, 0.4194], ["N", 0.1667, 0.3333, 0.4194], ["N", 0.3333, 0.6667, 0.4194], ["N", 0.3333, 0.1667, 0.4194], ["N", 0.5, 0.5, 0.4194], ["N", 0.6667, 0.8333, 0.4194], ["N", 0.5, 0.0, 0.4194], ["N", 0.6667, 0.3333, 0.4194], ["N", 0.8333, 0.6667, 0.4194], ["N", 0.8333, 0.1667, 0.4194], ["Ga", 0.0, 0.5, 0.3775], ["Ga", 0.1667, 0.8333, 0.3775], ["Ga", 0.0, 0.0, 0.3775], ["Ga", 0.1667, 0.3333, 0.3775], ["Ga", 0.3333, 0.6667, 0.3775], ["Ga", 0.3333, 0.1667, 0.3775], ["Ga", 0.5, 0.5, 0.3775], ["Ga", 0.6667, 0.8333, 0.3775], ["Ga", 0.5, 0.0, 0.3775], ["Ga", 0.6667, 0.3333, 0.3775], ["Ga", 0.8333, 0.6667, 0.3775], ["Ga", 0.8333, 0.1667, 0.3775], ["N", 0.1667, 0.6667, 0.3639], ["N", 0.3333, 1.0, 0.3639], ["N", 0.1667, 0.1667, 0.3639], ["N", 0.3333, 0.5, 0.3639], ["N", 0.5, 0.8333, 0.3639], ["N", 0.5, 0.3333, 0.3639], ["N", 0.6667, 0.6667, 0.3639], ["N", 0.8333, 1.0, 0.3639], ["N", 0.6667, 0.1667, 0.3639], ["N", 0.8333, 0.5, 0.3639], ["N", 0.0, 0.8333, 0.3639], ["N", 1.0, 0.3333, 0.3639], ["H", 0.3333, 1.0, 0.3421], ["H", 0.1667, 0.1667, 0.3421], ["H", 0.3333, 0.5, 0.3421], ["H", 0.5, 0.8333, 0.3421], ["H", 0.6667, 0.6667, 0.3421], ["H", 0.6667, 0.1667, 0.3421], ["H", 0.8333, 0.5, 0.3421], ["H", 0.0, 0.8333, 0.3421], ["H", 1.0, 0.3333, 0.3421], ["Ga", 0.9998, 0.4958, 0.9939], ["Ga", 0.1653, 0.8334, 0.9996], ["Ga", 0.9972, 0.9956, 0.0013], ["Ga", 0.1614, 0.3276, 0.0005], ["Ga", 0.3324, 0.6693, 0.999], ["Ga", 0.3298, 0.1691, 0.0025], ["Ga", 0.4939, 0.4985, 0.0017], ["Ga", 0.6657, 0.8323, 0.9978], ["Ga", 0.4971, 0.9978, 0.0026], ["Ga", 0.6621, 0.3312, 0.9985], ["Ga", 0.8301, 0.6652, 0.9995], ["Ga", 0.8285, 0.1649, 0.0023], ["N", 0.162, 0.6642, 0.0117], ["N", 0.3302, 0.9989, 0.0143], ["N", 0.162, 0.1636, 0.0152], ["N", 0.3273, 0.4992, 0.0135], ["N", 0.5009, 0.8325, 0.0135], ["N", 0.5003, 0.335, 0.0143], ["N", 0.6642, 0.6665, 0.0134], ["N", 0.8288, 0.9963, 0.0139], ["N", 0.6621, 0.167, 0.0144], ["N", 0.8335, 0.4974, 0.0108], ["N", 0.998, 0.8283, 0.0139], ["N", 0.9968, 0.3338, 0.0132], ["Ga", 0.1652, 0.6655, 0.0542], ["Ga", 0.3324, 0.9994, 0.0559], ["Ga", 0.1658, 0.1665, 0.0561], ["Ga", 0.3322, 0.5, 0.0553], ["Ga", 0.5006, 0.8325, 0.0553], ["Ga", 0.501, 0.3339, 0.0557], ["Ga", 0.6669, 0.6674, 0.0552], ["Ga", 0.8322, 0.9988, 0.0554], ["Ga", 0.6661, 0.1674, 0.0559], ["Ga", 0.8344, 0.4995, 0.0539], ["Ga", 0.9999, 0.8324, 0.0555], ["Ga", 0.0001, 0.3348, 0.0549], ["N", 0.0, 0.5, 0.0692], ["N", 0.1667, 0.8333, 0.0692], ["N", 0.0, 0.0, 0.0692], ["N", 0.1667, 0.3333, 0.0692], ["N", 0.3333, 0.6667, 0.0692], ["N", 0.3333, 0.1667, 0.0692], ["N", 0.5, 0.5, 0.0692], ["N", 0.6667, 0.8333, 0.0692], ["N", 0.5, 0.0, 0.0692], ["N", 0.6667, 0.3333, 0.0692], ["N", 0.8333, 0.6667, 0.0692], ["N", 0.8333, 0.1667, 0.0692], ["Ga", 0.0, 0.5, 0.111], ["Ga", 0.1667, 0.8333, 0.111], ["Ga", 0.0, 0.0, 0.111], ["Ga", 0.1667, 0.3333, 0.111], ["Ga", 0.3333, 0.6667, 0.111], ["Ga", 0.3333, 0.1667, 0.111], ["Ga", 0.5, 0.5, 0.111], ["Ga", 0.6667, 0.8333, 0.111], ["Ga", 0.5, 0.0, 0.111], ["Ga", 0.6667, 0.3333, 0.111], ["Ga", 0.8333, 0.6667, 0.111], ["Ga", 0.8333, 0.1667, 0.111], ["N", 0.1667, 0.6667, 0.1247], ["N", 0.3333, 1.0, 0.1247], ["N", 0.1667, 0.1667, 0.1247], ["N", 0.3333, 0.5, 0.1247], ["N", 0.5, 0.8333, 0.1247], ["N", 0.5, 0.3333, 0.1247], ["N", 0.6667, 0.6667, 0.1247], ["N", 0.8333, 1.0, 0.1247], ["N", 0.6667, 0.1667, 0.1247], ["N", 0.8333, 0.5, 0.1247], ["N", 0.0, 0.8333, 0.1247], ["N", 1.0, 0.3333, 0.1247], ["Ga", 0.1667, 0.6667, 0.1665], ["Ga", 0.3333, 1.0, 0.1665], ["Ga", 0.1667, 0.1667, 0.1665], ["Ga", 0.3333, 0.5, 0.1665], ["Ga", 0.5, 0.8333, 0.1665], ["Ga", 0.5, 0.3333, 0.1665], ["Ga", 0.6667, 0.6667, 0.1665], ["Ga", 0.8333, 1.0, 0.1665], ["Ga", 0.6667, 0.1667, 0.1665], ["Ga", 0.8333, 0.5, 0.1665], ["Ga", 0.0, 0.8333, 0.1665], ["Ga", 1.0, 0.3333, 0.1665], ["N", 0.0, 0.5, 0.1802], ["N", 0.1667, 0.8333, 0.1802], ["N", 0.0, 0.0, 0.1802], ["N", 0.1667, 0.3333, 0.1802], ["N", 0.3333, 0.6667, 0.1802], ["N", 0.3333, 0.1667, 0.1802], ["N", 0.5, 0.5, 0.1802], ["N", 0.6667, 0.8333, 0.1802], ["N", 0.5, 0.0, 0.1802], ["N", 0.6667, 0.3333, 0.1802], ["N", 0.8333, 0.6667, 0.1802], ["N", 0.8333, 0.1667, 0.1802], ["Ga", 0.0, 0.5, 0.222], ["Ga", 0.1667, 0.8333, 0.222], ["Ga", 0.0, 0.0, 0.222], ["Ga", 0.1667, 0.3333, 0.222], ["Ga", 0.3333, 0.6667, 0.222], ["Ga", 0.3333, 0.1667, 0.222], ["Ga", 0.5, 0.5, 0.222], ["Ga", 0.6667, 0.8333, 0.222], ["Ga", 0.5, 0.0, 0.222], ["Ga", 0.6667, 0.3333, 0.222], ["Ga", 0.8333, 0.6667, 0.222], ["Ga", 0.8333, 0.1667, 0.222], ["N", 0.1667, 0.6667, 0.2357], ["N", 0.3333, 1.0, 0.2357], ["N", 0.1667, 0.1667, 0.2357], ["N", 0.3333, 0.5, 0.2357], ["N", 0.5, 0.8333, 0.2357], ["N", 0.5, 0.3333, 0.2357], ["N", 0.6667, 0.6667, 0.2357], ["N", 0.8333, 1.0, 0.2357], ["N", 0.6667, 0.1667, 0.2357], ["N", 0.8333, 0.5, 0.2357], ["N", 0.0, 0.8333, 0.2357], ["N", 1.0, 0.3333, 0.2357], ["H", 0.3333, 1.0, 0.2575], ["H", 0.1667, 0.1667, 0.2575], ["H", 0.3333, 0.5, 0.2575], ["H", 0.5, 0.8333, 0.2575], ["H", 0.6667, 0.6667, 0.2575], ["H", 0.6667, 0.1667, 0.2575], ["H", 0.8333, 0.5, 0.2575], ["H", 0.0, 0.8333, 0.2575], ["H", 1.0, 0.3333, 0.2575], ["Ga", 0.2628, 0.448, 0.7299], ["O", 0.6601, 0.2377, 0.7921], ["Dy", 0.245, 0.4966, 0.9351], ["O", 0.6658, 0.4134, 0.8401], ["O", 0.2909, 0.4804, 0.6914], ["Ga", 0.6805, 0.6725, 0.6527], ["O", 0.6759, 0.6652, 0.6908], ["Ga", 0.4121, 0.038, 0.8821], ["O", 0.4405, 0.898, 0.7467], ["O", 0.4896, 0.0005, 0.9621], ["O", 0.9844, 0.9791, 0.963], ["Ga", 0.6928, 0.6658, 0.7687], ["O", 0.9657, 0.2813, 0.9076], ["O", 0.6454, 0.5486, 0.9131], ["O", 0.435, 0.6337, 0.9082], ["Dy", 0.7914, 0.4666, 0.7758], ["O", 0.9928, 0.4765, 0.7917], ["O", 0.3273, 0.0283, 0.69], ["O", 0.5238, 0.5135, 0.6377], ["O", 0.5789, 0.6144, 0.8486], ["O", 0.6406, 0.0608, 0.9131], ["O", 0.3191, 0.5934, 0.757], ["Ga", 0.1685, 0.9951, 0.6636], ["O", 0.8018, 0.3794, 0.7352], ["Ga", 0.6465, 0.6475, 0.945], ["O", 0.643, 0.3057, 0.9585], ["O", 0.7482, 0.1098, 0.7541], ["O", 0.1844, 0.1513, 0.6875], ["Ga", 0.2962, 0.1435, 0.7208], ["O", 0.0276, 0.0132, 0.6403], ["Dy", 0.2762, 0.8282, 0.7098], ["Ga", 0.5394, 0.466, 0.8249], ["Ga", 0.6496, 0.2012, 0.7341], ["O", 0.276, 0.0736, 0.8673], ["O", 0.8422, 0.6783, 0.6388], ["O", 0.6383, 0.114, 0.7006], ["Ga", 0.9254, 0.9665, 0.8646], ["O", 0.6142, 0.7703, 0.759], ["O", 0.3438, 0.1668, 0.6405], ["Ga", 0.9669, 0.457, 0.9155], ["O", 0.2676, 0.7408, 0.7915], ["O", 0.758, 0.5984, 0.7389], ["O", 0.4222, 0.1285, 0.9159], ["O", 0.0884, 0.136, 0.8536], ["Dy", 0.9866, 0.1511, 0.6672], ["Ga", 0.0098, 0.339, 0.8135], ["O", 0.067, 0.6572, 0.7398], ["O", 0.8187, 0.6776, 0.9599], ["O", 0.5014, 0.9809, 0.6382], ["O", 0.5345, 0.3499, 0.6917], ["O", 0.1544, 0.548, 0.8974], ["O", 0.4632, 0.8224, 0.6911], ["O", 0.8513, 0.1897, 0.6381], ["O", 0.1242, 0.7178, 0.8473], ["O", 0.3282, 0.861, 0.8987], ["Dy", 0.4778, 0.3395, 0.9314], ["O", 0.139, 0.0084, 0.806], ["O", 0.1496, 0.3068, 0.9617], ["O", 0.9924, 0.6608, 0.9057], ["O", 0.9462, 0.9707, 0.7577], ["Ga", 0.9854, 0.0306, 0.7949], ["O", 0.3975, 0.7163, 0.8466], ["O", 0.3426, 0.6851, 0.9601], ["Dy", 0.9838, 0.176, 0.7408], ["Ga", 0.9777, 0.4845, 0.7118], ["Ga", 0.2608, 0.1541, 0.8319], ["Ga", 0.6603, 0.158, 0.9455], ["Ga", 0.4539, 0.7777, 0.7724], ["O", 0.2054, 0.9667, 0.7419], ["O", 0.7639, 0.9673, 0.8733], ["Ga", 0.695, 0.5151, 0.7024], ["O", 0.4723, 0.1781, 0.743], ["Ga", 0.4838, 0.8171, 0.6532], ["O", 0.359, 0.3487, 0.8376], ["O", 0.6499, 0.8096, 0.957], ["O", 0.5767, 0.9254, 0.802], ["O", 0.0775, 0.417, 0.7375], ["O", 0.3365, 0.1744, 0.9636], ["O", 0.0275, 0.0169, 0.9056], ["O", 0.1508, 0.8352, 0.6405], ["O", 0.1731, 0.3554, 0.6414], ["O", 0.0251, 0.4892, 0.9544], ["O", 0.407, 0.1468, 0.8134], ["Dy", 0.6266, 0.8296, 0.8395], ["O", 0.0182, 0.2101, 0.7891], ["Dy", 0.9785, 0.8107, 0.7353], ["Ga", 0.3422, 0.0242, 0.9485], ["O", 0.296, 0.3297, 0.9038], ["Dy", 0.9967, 0.8304, 0.9341], ["Dy", 0.6488, 0.9268, 0.719], ["O", 0.8047, 0.149, 0.9633], ["Ga", 0.5832, 0.2277, 0.8283], ["O", 0.8319, 0.2035, 0.8274], ["Dy", 0.5263, 0.155, 0.6673], ["Dy", 0.3624, 0.0158, 0.7749], ["Ga", 0.8621, 0.3545, 0.6542], ["Dy", 0.9988, 0.798, 0.8237], ["O", 0.0497, 0.8313, 0.6903], ["O", 0.6449, 0.8138, 0.6392], ["O", 0.1357, 0.6298, 0.686], ["O", 0.9752, 0.3517, 0.6838], ["Ga", 0.2325, 0.6586, 0.8277], ["O", 0.1626, 0.467, 0.834], ["O", 0.6925, 0.3233, 0.6395], ["Ga", 0.1889, 0.1572, 0.8877], ["O", 0.4889, 0.498, 0.962], ["Ga", 0.1812, 0.516, 0.6634], ["Ga", 0.7215, 0.1077, 0.7937], ["Ga", 0.0, 0.6831, 0.6627], ["Dy", 0.4931, 0.8307, 0.9277], ["Dy", 0.3653, 0.3574, 0.6669], ["O", 0.1792, 0.8664, 0.9591], ["O", 0.5959, 0.499, 0.7879], ["Dy", 0.7842, 0.1826, 0.8776], ["O", 0.3276, 0.6586, 0.6389], ["O", 0.803, 0.3881, 0.8942], ["Ga", 0.1401, 0.5776, 0.7653], ["O", 0.2376, 0.2712, 0.7379], ["O", 0.0086, 0.5187, 0.6377], ["O", 0.8612, 0.9144, 0.8223], ["O", 0.5665, 0.113, 0.8587], ["O", 0.8738, 0.7021, 0.786], ["Dy", 0.9738, 0.1436, 0.9392], ["Ga", 0.1597, 0.7114, 0.8864], ["Dy", 0.348, 0.5137, 0.8671], ["O", 0.9051, 0.7866, 0.8652], ["O", 0.8601, 0.526, 0.6862], ["O", 0.867, 0.0424, 0.7047], ["Dy", 0.7765, 0.5613, 0.8789]]}, "definitions": "The barrier for holes is the channel's valence edge less the insulator's, and that for electrons is the insulator's conduction edge less the channel's. By our own rule, the glass's valence edge passes over one filled level for every 20 anions, which in oxides usually puts it 0.2 to 0.7 eV under the highest, and with nitrogen can put it further. Its conduction edge passes over up to as many empty levels that are spread over fewer than ten atoms.", "run_times": ["r²SCAN and HSE06 on the channel's crystal in our DFT code (4 atoms): 11 s on 16 vCPUs (Intel Xeon).", "melt, quench and vibrations of the glass with PET-MAD, 6 runs (110 atoms): 1,735 to 2,980 s each on 4 vCPUs (AMD EPYC).", "r²SCAN relaxation of the glass in our DFT code, 6 runs (110 atoms): 299 to 1,157 s each on 16 vCPUs (Intel Xeon).", "levels of the glass in our DFT code, once with HSE06 and twice with dielectric-dependent PBE0, 6 runs (110 atoms): 525 to 899 s each on 16 vCPUs (Intel Xeon).", "melt and quench of the insulator on the channel with PET-MAD, 10 runs (297 atoms): 724 to 2,977 s each on 16 vCPUs (AMD EPYC, Intel Xeon).", "r²SCAN relaxation of the stack in our DFT code, 10 runs (387 atoms): 393 to 1,155 s each on 16 vCPUs (Intel Xeon)."]}